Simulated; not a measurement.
{"formula": "InSb(P2O7)2", "space_group": "Pna2_1", "property": "surface energy and band edges", "of": {"face": "(0 1 0)", "termination": "O, with O at 0.59 Å and P at 1.52 Å beneath it as cut"}, "method": {"name": "r²SCAN on a slab", "program": "dft"}, "notes": ["The cut isn't flat, but goes round some atoms.", "The cut breaks 3.1 In–O (2.14 Å) and 3.1 Sb–O (1.96 Å) bonds per nm², for the two new faces together.", "The slab is bare and stoichiometric. A learned potential (PET-OMat) chose its cut and starting positions, from which r²SCAN relaxed it.", "The values leave out spin–orbit coupling.", "The remaining notes are on the crystal's structure and ground state.", "The gap in r²SCAN is typically 20 to 30% too narrow, by our tests."], "caution": "Some of these results are doubtful; see the notes after them.", "values": {"surface_energy_J_per_m2": null, "ionisation_energy_eV": null, "electron_affinity_eV": null}, "structure": {"cell": {"a": 7.955, "b": 16.154, "c": 7.999}, "sites": [["In", "4a", 0.0167, 0.1261, -0.0008], ["Sb", "4a", 0.0191, 0.3773, 0.5012], ["P", "4a", 0.0885, 0.5672, 0.6245], ["P", "4a", 0.0962, 0.8136, 0.897], ["P", "4a", 0.1064, 0.3294, 0.8858], ["P", "4a", 0.1252, 0.0753, 0.5965], ["O", "4a", 0.0053, 0.3216, 0.7183], ["O", "4a", 0.0206, 0.4101, 0.9675], ["O", "4a", 0.0194, 0.0042, 0.5418], ["O", "4a", 0.0346, 0.4244, 0.2741], ["O", "4a", 0.0547, 0.1586, 0.5108], ["O", "4a", 0.068, 0.2559, 0.9926], ["O", "4a", 0.0742, 0.7194, 0.8857], ["O", "4a", 0.1006, 0.855, 0.7317], ["O", "4a", 0.1279, 0.4746, 0.5991], ["O", "4a", 0.1428, 0.094, 0.7788], ["O", "4a", 0.1972, 0.567, 0.0174], ["O", "4a", 0.2126, 0.8519, 0.3611], ["O", "4a", 0.2433, 0.3297, 0.496], ["O", "4a", 0.2461, 0.6163, 0.637]], "relaxed_in": "r²SCAN", "starting_structure": "a calculated one from the Materials Project", "slab": {"atoms": 80, "thickness_A": 16.2, "surface_cell": {"a": 7.95, "b": 8.0, "gamma": 90.0}}}, "ground_state": {"method": "r²SCAN", "program": "dft", "energy_above_hull_meV_per_atom": 0, "magnetic_order": "none"}, "notes_on_the_results": {"notes": ["More than 3.5 Å below the face, neighbouring atoms move 0.5 Å against each other as the slab relaxes, so it may no longer be a piece of this crystal. So its figures are unreliable, and none is given as a value."], "on_the_method": {"known_error": "None applies, since it gives no value."}}, "run_times": {"this_property": ["The learned potential PET-OMat, first guess at the structure, which DFT may not use (80 atoms): 22 s on 4 vCPUs (AMD EPYC).", "The learned potential PET-OMat, screening and relaxations of candidate slabs, 6 runs: from 9 s (at most 128 atoms) to 18 min (at most 200 atoms, 8 faces) on 16 vCPUs, summing to 36 min.", "r²SCAN relaxation in a fixed cell, 2 runs (80 atoms, 9 k-points, cell with vacuum): 6 s (9 steps) and 9 s (15 steps) on one H100 GPU.", "r²SCAN relaxation in a fixed cell, 5 runs (cell with vacuum): from 1.8 min (160 atoms, 3 k-points, 7 steps) to 14 min (240 atoms, 6 k-points, 15 steps) on 16 vCPUs (Intel Xeon), summing to 31 min.", "r²SCAN single point, 16 runs: from 13 s (80 atoms, 18 k-points) to 15 min (240 atoms, 28 k-points, cell with vacuum) on 16 vCPUs, summing to 48 min.", "r²SCAN single point (80 atoms, 40 k-points): 5 s on one H100 GPU.", "r²SCAN single point with band energies, 4 runs: from 16 s (80 atoms, 8 k-points, bands at 1 k-point) to 20 min (240 atoms, 8 k-points, bands at 17 k-points, cell with vacuum) on 16 vCPUs, summing to 44 min.", "HSE06 single point (80 atoms, 9 k-points): 50 s on 32 vCPUs (AMD EPYC).", "HSE06 single point, 3 runs (cell with vacuum): from 2.0 min (80 atoms, 4 k-points) to 11 min (160 atoms, 3 k-points) on 16 vCPUs (Intel Xeon), summing to 21 min.", "Together these used 48 vCPU-hours and 20 s of an H100.", "These runs were for 4 cuts of its faces together."]}}